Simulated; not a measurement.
{"formula": "CuInO2", "space_group": "P6_3/mmc", "property": "point defect", "of": {"defect": "interstitial Cu"}, "method": {"name": "HSE06 supercell at one k-point, with the atoms held where r²SCAN left them after a search in PBEsol, and corrected for its size", "program": "VASP 6.6.1, with our DFT code for the band gap and the permittivities, and pydefect 0.10.1 for the correction"}, "notes": ["Charges from +3 to −1 were calculated, in a supercell of 72 atoms whose images lie 9.9 Å apart. There, at one mean-value k-point, away from Γ, VASP relaxed ten defect structures with PBEsol, and then, with r²SCAN, the best at each charge that the defect held. A relaxation stops, often at its first step in the second functional, once it is predicted to gain under 4 meV more in the first or 8 meV in the second, and that gain is counted. One that runs out of steps may have up to 50 meV left. The size correction (after Kumagai and Oba) uses a static permittivity of 6.7 to 9.0 by axis.", "Where Cu has a partly filled d or f shell, its levels are less sure, since its structures and spins come from semilocal functionals, and a hybrid too can misplace such a shell.", "Only its likeliest places were calculated, so a lower one may have been missed. Only the nearest neighbours are listed, so longer bonds may be left out.", "A shallow level's depth isn't the hybrid's own, since the model takes its mass and permittivity from the study in r²SCAN.", "The remaining notes are on the crystal's structure and ground state.", "r²SCAN binds monovalent Cu in oxides too weakly against divalent Cu and the metal, by about 0.1 eV for each Cu atom in our test against measurement. So it makes Cu₂O unstable against CuO and Cu, though the real one is stable.", "r²SCAN puts Cu's and Ag's filled d levels too high, so such a compound's gap is typically 0.8 to 1.5 eV too narrow, and can close."], "values": {"host_band_gap_eV": 1.68, "stable_charges": [1, 0], "transition_levels": [{"charges": "+1/0", "above_valence_band_eV": 1.58, "below_conduction_band_eV": 0.1, "kind": "shallow donor"}]}, "structure": {"cell": {"a": 3.307, "c": 11.545}, "sites": [["Cu", "2c", "1/3", "2/3", 0.25], ["In", "2a", 0, 0, 0], ["O", "4f", "1/3", "2/3", 0.0916]], "relaxed_in": "r²SCAN", "starting_structure": "a calculated one from the Open Quantum Materials Database"}, "ground_state": {"method": "r²SCAN", "program": "our DFT code", "energy_above_hull_meV_per_atom": 21, "magnetic_order": "none"}, "notes_on_the_results": {"notes": ["VASP then ran HSE06 on three of the defect's structures and on the perfect cell, with the atoms held. Those are the states that were stable in r²SCAN or might become so, with any other spin that lay lowest in PBEsol but that neither of the two could hold, and the hybrid hasn't tested any other charge. The valence-band top is the perfect cell's highest level, moved by r²SCAN's step from its k-point to the true top, and the gap of 1.7 eV is HSE06's by our DFT code.", "As the Fermi level rises through the gap, the defect's charge goes from +1 to 0. (+1/0) is shallow: no deeper state of its electron was found, and a hydrogen-like model with a calculated band mass of 0.5 free-electron masses binds it by roughly 0.1 eV. No negative state was found to be stable in the gap.", "Counting from the valence-band top, the study from r²SCAN's energies, in the same gap, has (+1/0) shallow, about 0.1 eV from the conduction-band bottom by a hydrogen-like model.", "At a charge of +1, it has 3 O at 2.21 to 2.26 Å and 3 Cu at 2.31 Å."], "on_the_method": {"known_error": "This sort of defect wasn't checked systematically, but donors' levels deeper than 0.1 eV were 0.3 eV from measured ones on average, and anion vacancies' 0.5 eV."}}, "run_times": {"this_property": ["Our DFT code, r²SCAN single point (8 atoms, 98 k-points): 5 s on 4 vCPUs (AMD EPYC).", "Our DFT code, HSE06 single point with band energies (8 atoms, 192 k-points, bands at 2 k-points): 37 s on 16 vCPUs (AMD EPYC).", "Our DFT code, r²SCAN single point with band energies (8 atoms, 243 k-points, bands at 4 k-points): 5 s on 4 vCPUs (AMD EPYC).", "Our DFT code, r²SCAN DFPT Γ-point phonons, permittivity and Born charges with their ground state (8 atoms, 300 k-points, further k-points of its own for the field's response): 36 s on 16 vCPUs (AMD EPYC).", "pydefect, finite-size charge corrections, 11 runs: 2 to 3 s each on 4 vCPUs, summing to 25 s.", "Its runs, timed or not, include those on the perfect crystal, and the semilocal search for the defect's structures."]}}